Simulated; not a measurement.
{"formula": "Ba3Si2As4", "space_group": "C2/c", "property": "relaxed structure and formation energy", "method": {"name": "r²SCAN+rVV10", "program": "dft", "known_error": "On compounds with a large volume per atom in our tests, it missed measured formation enthalpies by 0.06 eV per atom and volumes by 1.7% on average. Its competing phases and elements may have used any of our builds. Put on one zero, their energies agreed within 0.13 meV per atom in nine of ten, but about one magnetic run in fifty ended in another state."}, "notes": ["A learned potential took the relaxation's first steps, and DFT finished it. No distortion of lower symmetry was looked for, except any that an order of spins or orbitals brings, so the crystal may be unstable against one.", "The hull is built from a list of measured and predicted phases of these elements, in the same method. Most of those were relaxed by a learned potential and then loosely by DFT, which in a few left the potential's cell as it was.", "A label such as Ba1 counts that element's sites, in the structure's order.", "The formation energy is relative to bcc Ba, diamond Si and grey As.", "Our list of phases has no other structure of this formula, so none was compared."], "caution": "Some of these results are doubtful; see the notes after them.", "structure": {"cell": {"a": 9.566, "b": 17.481, "c": 7.718, "beta": 122.58}, "sites": [["Ba", "4e", 0, 0.0565, 0.25], ["Ba", "4e", 0, 0.5659, 0.25], ["Ba", "4e", 0, 0.8097, 0.25], ["Si", "8f", 0.148, 0.3186, 0.3435], ["As", "8f", 0.2394, 0.4276, 0.2545], ["As", "8f", 0.2455, 0.198, 0.2945]], "relaxed_in": "r²SCAN+rVV10", "before_relaxation": {"source": "a measured one from the Crystallography Open Database", "space_group": "C2/c", "cell": {"a": 9.538, "b": 17.425, "c": 7.701, "beta": 122.45}, "sites": [["Ba", "4e", 0, 0.0564, 0.25], ["Ba", "4e", 0, 0.5659, 0.25], ["Ba", "4e", 0, 0.8098, 0.25], ["Si", "8f", 0.1483, 0.3185, 0.3435], ["As", "8f", 0.2398, 0.4274, 0.2542], ["As", "8f", 0.2465, 0.1983, 0.296]]}}, "values": {"formation_energy_eV_per_atom": -1.001, "energy_above_hull_meV_per_atom": 0, "cohesive_energy_eV_per_atom": 4.17, "band_gap_eV": 0.99, "gap_is_direct": false, "least_direct_gap_eV": 1.07, "density_g_per_cm3": 4.69, "volume_Å3_per_atom": 30.21, "magnetic_order": "none", "dimensions_of_bonding": 3, "is_polar": false, "nearest_neighbours_Å": {"Si–As": 2.35, "Ba–As": 3.25}, "neighbours": {"Ba1": "6 As (2 at 3.26, 2 at 3.30 and 2 at 3.38 Å) [BaAs₆ octahedron, angles 76 to 98°]", "Ba2": "6 As (2 at 3.29, 2 at 3.32 and 2 at 3.50 Å) [BaAs₆ octahedron, angles 86 to 98°]", "Ba3": "6 As (2 at 3.25, 2 at 3.28 and 2 at 3.54 Å) [BaAs₆ octahedron, angles 76 to 107°]", "Si": "3 As (1 at 2.35 and 2 at 2.42 Å) and 1 Si at 2.39 Å [SiAs₃, with angles of 97, 115 and 116°]", "As1": "1 Si at 2.35 Å and 5 Ba at 3.25 to 3.38 Å", "As2": "2 Si at 2.42 Å (83° apart) and 4 Ba at 3.28 to 3.54 Å"}, "shortest_distances_of_other_pairs_Å": {"Ba–Si": 3.81}, "lowest_mixture_of_other_formulas": [{"formula": "Ba2SiAs2", "space_group": "P2_1/c", "share_of_atoms": 0.556, "formation_energy_eV_per_atom": -1.132, "structure_is_by_analogy": true}, {"formula": "BaSiAs2", "space_group": "C2/c", "share_of_atoms": 0.444, "formation_energy_eV_per_atom": -0.826, "structure_is_from": "Alexandria"}], "energy_above_that_mixture_meV_per_atom": -6}, "measured": ["Measured at an unlisted temperature: a = 9.538 Å, b = 17.425 Å, c = 7.701 Å and β = 122.45° (Zeitschrift für Naturforschung B 37, 1564, 1982; COD 7222712). The relaxed volume is 0.7% larger. In the measured cell, the relaxed fractional coordinates put every atom within 0.02 Å of its measured place.", "Measured: volume 30.00 Å³/atom (diffraction)."], "notes_on_the_results": {"notes": ["Through its 6 As, Ba1 shares edges with 9 Ba and 2 Si, and corners with 4 Ba (Ba–As–Ba 164 to 172°) and 4 Si. Through its 6 As, Ba2 shares edges with 9 Ba, and corners with 4 Ba (Ba–As–Ba 172 to 173°) and 8 Si. Through its 6 As, Ba3 shares edges with 8 Ba and 2 Si, and corners with 4 Ba (Ba–As–Ba 164 to 173°) and 6 Si. Through its 3 As, Si shares edges with 2 Ba and 1 Si, and corners with 9 Ba.", "The relaxed crystal is itself among the listed phases, one from the Materials Project, and the Materials Project or the COD lists a sample in its space group.", "No moments survive from a start with parallel spins.", "The band gap is indirect, from a point near k = (0.33, 0, −0.49) to Γ. The least direct gap lies at Γ. Here k is in the reciprocal axes of the conventional cell.", "At its size, the gap in r²SCAN+rVV10 is typically 20 to 40% too narrow, by our tests, and can be under half the real one."]}, "run_times": {"relaxation_and_ground_state": ["r²SCAN+rVV10 single point, 2 runs (18 atoms): 10 s (3×3×3 k-mesh, spin-polarised) and 11 s (80 k-points) on 16 vCPUs (AMD EPYC).", "r²SCAN+rVV10 relaxation (18 atoms, 3×3×3 k-mesh, 5 steps): 13 s on 16 vCPUs (AMD EPYC).", "r²SCAN+rVV10 single point with band energies, 3 runs (18 atoms, 3×3×3 k-mesh): from 8 s (bands at 15 k-points) to 17 s (bands at 71 k-points) on 16 vCPUs, summing to 35 s.", "Together these used 18 vCPU-minutes."]}}